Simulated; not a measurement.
{"material": "β-Al₀.₇₅Ga₁.₂₅O₃/β-Al₀.₅Ga₁.₅O₃ on β-Al₀.₅Ga₁.₅O₃(−201)", "family": "junctions of β-Ga₂O₃'s alloys", "design": {"substrate": "beta-Al0.5Ga1.5O3", "face": "-201", "first": "beta-Al0.75Ga1.25O3", "second": "beta-Al0.5Ga1.5O3"}, "junction": "β-Al₀.₇₅Ga₁.₂₅O₃/β-Al₀.₅Ga₁.₅O₃ on β-Al₀.₅Ga₁.₅O₃(−201)", "structure": "β-gallia", "substrate": "β-Al₀.₅Ga₁.₅O₃", "face": "(−201)", "method": {"program": "dft", "version": "0.2.0 for most permittivities and relaxations of superlattices", "settings": "PAW at 520 eV. Each layer is relaxed in r²SCAN as a strained bulk crystal. Its band edges are those of a dielectric-dependent hybrid, which is PBE0 with its share of exact exchange set once to the inverse of the layer's electronic permittivity in r²SCAN. r²SCAN adds the shifts from a finer k-mesh and from spin–orbit coupling. The potentials at the atoms of an r²SCAN superlattice line up the two layers, whose middles are held while the interfaces relax, and the barriers are the mean of its two interfaces'."}, "check_against_measurements": {"summary": "The barrier for electrons was compared with 10 measured junctions of β-(Al,Ga)₂O₃ on β-Ga₂O₃ (Bhuiyan et al., 2020, 2021 and 2023; Wakabayashi et al., 2018), each a valence offset from photoemission plus measured gaps, with up to 52% Al, which was rounded to eighths. Its mean error was 0.07 eV in a value and 0.12 eV in a change between two junctions, but nine of the ten come from one laboratory and are uncertain by 0.15 to 0.2 eV, and four are on (100), which isn't offered here since its calculated value depends by up to 0.2 eV on where the alloy's cell is cut. The barrier for holes, on which the type of alignment rests, failed its check, and the face's effect, alloys with In or more Al, other substrates and the gaps are unchecked.", "properties": {"barrier for electrons": {"bar": "met", "least_change_taken_as_resolved": "0.2 eV"}}, "failed": {"barrier for holes": "an error in a change of 0.133 eV, against a bar of 0.06 and 0.125 for predicting no change"}}, "warnings": "An alloy is one small ordered cell, the interfaces are undoped, and the atoms don't vibrate. Whether a layer could be grown, or would relax its strain, separate or take another structure, is untested.", "definitions": "The barrier for electrons is the second layer's conduction edge less the first's, and that for holes is the first's valence edge less the second's. Of the four methods, the last is the result, and the only one that the check against measurements speaks of. The substrate only sets the lattice in the plane. Strain is positive under tension, against a lattice that in an alloy is interpolated linearly between calculated ones.", "barriers_from_the_first_layer_into_the_second_eV": {"r²SCAN": {"electrons": -0.221, "holes": -0.024}, "HSE06": {"electrons": -0.211, "holes": -0.034}, "dielectric-dependent hybrid": {"electrons": -0.244, "holes": -0.089}, "that hybrid with spin–orbit coupling": {"electrons": -0.244, "holes": -0.089}}, "calculated_alignment": "between straddling and staggered, as one barrier is under 0.1 eV", "layers": [{"material": "β-Al₀.₇₅Ga₁.₂₅O₃", "is_an_ordered_model_of_an_alloy": true, "strains_along_the_cell_vectors_in_the_plane_percent": [0.47, 0.53], "principal_strains_in_the_plane_percent": [0.47, 0.53], "strain_along_the_growth_percent": -0.44, "mean_bonds_A": {"Al–O": 1.941, "Ga–O": 1.993, "Ga–O in tetrahedra": 1.846}, "electronic_permittivity_r2scan": 3.46, "share_of_exact_exchange": 0.289, "orbitals_of_the_edges_r2scan": {"valence": {"O 2p": 0.985, "Ga 4p": 0.006}, "conduction": {"O 2s": 0.308, "O 2p": 0.051, "Al 3s": 0.133, "Ga 4s": 0.497, "Ga 4p": 0.009}}, "gap_eV": {"r²SCAN": 3.615, "HSE06": 4.747, "dielectric-dependent hybrid": 5.886, "that hybrid with spin–orbit coupling": 5.886}, "structure_before_relaxing_A": {"symbols": ["O", "O", "O", "O", "O", "O", "O", "O", "O", "O", "O", "O", "Al", "Al", "Al", "Ga", "Ga", "Ga", "Ga", "Ga"], "cell": [[14.598322, 0.0, 0.0], [0.0, 3.007, 0.0], [3.375157, 0.0, 4.619087]], "positions": [[3.257919, 0.0, 1.002342], [10.55708, 1.5035, 1.002342], [12.932133, 0.0, 1.016199], [5.632972, 1.5035, 1.016199], [8.135184, 0.0, 1.224058], [15.434345, 1.5035, 1.224058], [9.838295, 0.0, 3.395029], [2.539134, 1.5035, 3.395029], [5.041345, 0.0, 3.602888], [12.340506, 1.5035, 3.602888], [14.71556, 0.0, 3.616746], [7.416399, 1.5035, 3.616746], [4.98368, 0.0, 0.027715], [12.282841, 1.5035, 0.027715], [12.989798, 0.0, 4.591373], [5.690637, 1.5035, 4.591373], [14.583908, 0.0, 1.778349], [7.284747, 1.5035, 1.778349], [3.38957, 0.0, 2.840739], [10.688731, 1.5035, 2.840739]]}, "structure_after_relaxing_A": {"symbols": ["O", "O", "O", "O", "O", "O", "O", "O", "O", "O", "O", "O", "Al", "Al", "Al", "Ga", "Ga", "Ga", "Ga", "Ga"], "cell": [[14.598322, 0.0, 0.0], [0.0, 3.007, 0.0], [3.415058, 0.0, 4.612644]], "positions": [[3.328462, 0.0, 0.993233], [10.578702, 1.5035, 0.981047], [12.897345, 0.0, 0.970243], [5.665154, 1.5035, 0.954887], [8.207606, 0.0, 1.177965], [15.430975, 1.5035, 1.220233], [9.850158, 0.0, 3.424183], [2.494561, 1.5035, 3.435437], [5.063284, 0.0, 3.584843], [12.397115, 1.5035, 3.642014], [14.714795, 0.0, 3.648268], [7.4949, 1.5035, 3.616938], [5.005719, 0.0, 0.009208], [12.242023, 1.5035, 0.017393], [13.047131, 0.0, 4.607022], [5.741667, 1.5035, 4.597], [14.538787, 0.0, 1.785856], [7.316976, 1.5035, 1.753295], [3.381031, 0.0, 2.857391], [10.737408, 1.5035, 2.849987]]}}, {"material": "β-Al₀.₅Ga₁.₅O₃", "is_an_ordered_model_of_an_alloy": true, "strains_along_the_cell_vectors_in_the_plane_percent": [0.0, 0.0], "principal_strains_in_the_plane_percent": [0.0, 0.0], "strain_along_the_growth_percent": -0.04, "mean_bonds_A": {"Al–O": 1.941, "Ga–O": 1.99, "Ga–O in tetrahedra": 1.843}, "electronic_permittivity_r2scan": 3.56, "share_of_exact_exchange": 0.281, "orbitals_of_the_edges_r2scan": {"valence": {"O 2p": 0.984, "Ga 3d": 0.011}, "conduction": {"O 2s": 0.307, "O 2p": 0.046, "Al 3s": 0.075, "Ga 4s": 0.559, "Ga 4p": 0.012}}, "gap_eV": {"r²SCAN": 3.37, "HSE06": 4.502, "dielectric-dependent hybrid": 5.553, "that hybrid with spin–orbit coupling": 5.554}, "structure_before_relaxing_A": {"symbols": ["O", "O", "O", "O", "O", "O", "O", "O", "O", "O", "O", "O", "Al", "Ga", "Al", "Ga", "Ga", "Ga", "Ga", "Ga"], "cell": [[14.598322, 0.0, 0.0], [0.0, 3.007, 0.0], [3.398324, 0.0, 4.651937]], "positions": [[3.262946, 0.0, 1.00947], [10.562107, 1.5035, 1.00947], [12.93723, 0.0, 1.023426], [5.638069, 1.5035, 1.023426], [8.141324, 0.0, 1.232763], [15.440485, 1.5035, 1.232763], [9.855323, 0.0, 3.419173], [2.556162, 1.5035, 3.419173], [5.059416, 0.0, 3.62851], [12.358577, 1.5035, 3.62851], [14.7337, 0.0, 3.642466], [7.434539, 1.5035, 3.642466], [4.983819, 0.0, 0.027912], [12.28298, 1.5035, 0.027912], [13.012827, 0.0, 4.624025], [5.713666, 1.5035, 4.624025], [14.592828, 0.0, 1.790996], [7.293667, 1.5035, 1.790996], [3.403818, 0.0, 2.860941], [10.702979, 1.5035, 2.860941]]}, "structure_after_relaxing_A": {"symbols": ["O", "O", "O", "O", "O", "O", "O", "O", "O", "O", "O", "O", "Al", "Ga", "Al", "Ga", "Ga", "Ga", "Ga", "Ga"], "cell": [[14.598322, 0.0, 0.0], [0.0, 3.007, 0.0], [3.409314, 0.0, 4.650172]], "positions": [[3.338374, 0.0, 0.98453], [10.512331, 1.5035, 1.007306], [12.917642, -0.0, 1.042019], [5.651701, 1.5035, 0.962062], [8.175895, 0.0, 1.195284], [15.456874, 1.5035, 1.225825], [9.831742, -0.0, 3.454888], [2.550763, 1.5035, 3.424346], [5.089994, 0.0, 3.608153], [12.355935, 1.5035, 3.68811], [14.669262, -0.0, 3.665642], [7.495305, 1.5035, 3.642866], [5.008278, 0.0, 0.000463], [12.252828, 1.5035, 0.022596], [12.999359, -0.0, 4.649708], [5.754809, 1.5035, 4.627576], [14.579031, -0.0, 1.806134], [7.297231, 1.5035, 1.777911], [3.428606, 0.0, 2.844038], [10.710405, 1.5035, 2.872261]]}}], "superlattice": {"thicknesses_A": {"β-Al₀.₅Ga₁.₅O₃": 14.0, "β-Al₀.₇₅Ga₁.₂₅O₃": 13.8}, "atoms_held": [1, 4, 7, 10, 13, 16, 19, 22, 25, 28, 31, 34, 37, 40, 43, 46, 49, 52, 55, 58, 61, 64, 67, 70, 73, 76, 79, 82, 85, 88, 91, 94, 97, 100, 103, 106, 109, 112, 115, 118], "structure_before_relaxing_A": {"symbols": ["O", "O", "O", "O", "O", "O", "O", "O", "O", "O", "O", "O", "O", "O", "O", "O", "O", "O", "O", "O", "O", "O", "O", "O", "O", "O", "O", "O", "O", "O", "O", "O", "O", "O", "O", "O", "Al", "Al", "Al", "Ga", "Ga", "Ga", "Al", "Al", "Al", "Ga", "Ga", "Ga", "Ga", "Ga", "Ga", "Ga", "Ga", "Ga", "Ga", "Ga", "Ga", "Ga", "Ga", "Ga", "O", "O", "O", "O", "O", "O", "O", "O", "O", "O", "O", "O", "O", "O", "O", "O", "O", "O", "O", "O", "O", "O", "O", "O", "O", "O", "O", "O", "O", "O", "O", "O", "O", "O", "O", "O", "Al", "Al", "Al", "Al", "Al", "Al", "Al", "Al", "Al", "Ga", "Ga", "Ga", "Ga", "Ga", "Ga", "Ga", "Ga", "Ga", "Ga", "Ga", "Ga", "Ga", "Ga", "Ga"], "cell": [[14.598322, 0.0, 0.0], [0.0, 3.007, 0.0], [5.874794, 0.0, 27.788448]], "positions": [[3.338374, 0.0, 0.98453], [6.747688, 0.0, 5.634702], [10.157002, 0.0, 10.284874], [10.512331, 1.5035, 1.007306], [13.921645, 1.5035, 5.657478], [2.732637, 1.5035, 10.30765], [12.917642, 0.0, 1.042019], [1.728634, 0.0, 5.692191], [5.137948, 0.0, 10.342363], [5.651701, 1.5035, 0.962062], [9.061015, 1.5035, 5.612234], [12.470329, 1.5035, 10.262406], [8.175895, 0.0, 1.195284], [11.585209, 0.0, 5.845456], [14.994523, 0.0, 10.495628], [0.858552, 1.5035, 1.225825], [4.267866, 1.5035, 5.875997], [7.67718, 1.5035, 10.526169], [9.831742, 0.0, 3.454888], [13.241056, 0.0, 8.10506], [16.65037, 0.0, 12.755232], [2.550763, 1.5035, 3.424346], [5.960077, 1.5035, 8.074518], [9.369391, 1.5035, 12.72469], [5.089994, 0.0, 3.608153], [8.499308, 0.0, 8.258325], [11.908622, 0.0, 12.908497], [12.355935, 1.5035, 3.68811], [15.765249, 1.5035, 8.338282], [4.576241, 1.5035, 12.988454], [14.669262, 0.0, 3.665642], [3.480254, 0.0, 8.315814], [6.889568, 0.0, 12.965986], [7.495305, 1.5035, 3.642866], [10.904619, 1.5035, 8.293038], [14.313933, 1.5035, 12.94321], [5.008278, 0.0, 0.000463], [8.417592, 0.0, 4.650635], [11.826906, 0.0, 9.300807], [12.252828, 1.5035, 0.022596], [1.06382, 1.5035, 4.672768], [4.473134, 1.5035, 9.32294], [12.999359, 0.0, 4.649708], [16.408673, 0.0, 9.29988], [5.219665, 0.0, 13.950052], [5.754809, 1.5035, 4.627576], [9.164123, 1.5035, 9.277748], [12.573437, 1.5035, 13.92792], [14.579031, 0.0, 1.806134], [3.390023, 0.0, 6.456306], [6.799337, 0.0, 11.106478], [7.297231, 1.5035, 1.777911], [10.706545, 1.5035, 6.428083], [14.115859, 1.5035, 11.078255], [3.428606, 0.0, 2.844038], [6.83792, 0.0, 7.49421], [10.247234, 0.0, 12.144382], [10.710405, 1.5035, 2.872261], [14.119719, 1.5035, 7.522433], [2.930711, 1.5035, 12.172605], [13.556404, 0.0, 14.943749], [16.971462, 0.0, 19.556393], [5.788198, 0.0, 24.169037], [6.208322, 1.5035, 14.931563], [9.62338, 1.5035, 19.544207], [13.038438, 1.5035, 24.156851], [8.526965, 0.0, 14.920759], [11.942023, 0.0, 19.533403], [15.357081, 0.0, 24.146047], [15.893096, 1.5035, 14.905403], [4.709832, 1.5035, 19.518047], [8.12489, 1.5035, 24.130691], [3.837226, 0.0, 15.128481], [7.252284, 0.0, 19.741125], [10.667342, 0.0, 24.353769], [11.060595, 1.5035, 15.170749], [14.475653, 1.5035, 19.783393], [17.890711, 1.5035, 24.396037], [5.479778, 0.0, 17.374699], [8.894836, 0.0, 21.987343], [12.309894, 0.0, 26.599987], [12.722503, 1.5035, 17.385953], [16.137561, 1.5035, 21.998597], [19.552619, 1.5035, 26.611241], [15.291226, 0.0, 17.535359], [18.706284, 0.0, 22.148003], [7.52302, 0.0, 26.760647], [8.026735, 1.5035, 17.59253], [11.441793, 1.5035, 22.205174], [14.856851, 1.5035, 26.817818], [10.344415, 0.0, 17.598784], [13.759473, 0.0, 22.211428], [17.174531, 0.0, 26.824072], [17.722842, 1.5035, 17.567454], [6.539578, 1.5035, 22.180098], [9.954636, 1.5035, 26.792742], [15.233661, 0.0, 13.959724], [4.050397, 0.0, 18.572368], [7.465455, 0.0, 23.185012], [7.871643, 1.5035, 13.967909], [11.286701, 1.5035, 18.580553], [14.701759, 1.5035, 23.193197], [8.676751, 0.0, 18.557538], [12.091809, 0.0, 23.170182], [15.506867, 0.0, 27.782826], [15.969609, 1.5035, 18.547516], [19.384667, 1.5035, 23.16016], [8.201403, 1.5035, 27.772804], [10.168407, 0.0, 15.736372], [13.583465, 0.0, 20.349016], [16.998523, 0.0, 24.96166], [17.544918, 1.5035, 15.703811], [6.361654, 1.5035, 20.316455], [9.776712, 1.5035, 24.929099], [13.608973, 0.0, 16.807907], [17.024031, 0.0, 21.420551], [5.840767, 0.0, 26.033195], [6.367028, 1.5035, 16.800503], [9.782086, 1.5035, 21.413147], [13.197144, 1.5035, 26.025791]]}, "structure_after_relaxing_A": {"symbols": ["O", "O", "O", "O", "O", "O", "O", "O", "O", "O", "O", "O", "O", "O", "O", "O", "O", "O", "O", "O", "O", "O", "O", "O", "O", "O", "O", "O", "O", "O", "O", "O", "O", "O", "O", "O", "Al", "Al", "Al", "Ga", "Ga", "Ga", "Al", "Al", "Al", "Ga", "Ga", "Ga", "Ga", "Ga", "Ga", "Ga", "Ga", "Ga", "Ga", "Ga", "Ga", "Ga", "Ga", "Ga", "O", "O", "O", "O", "O", "O", "O", "O", "O", "O", "O", "O", "O", "O", "O", "O", "O", "O", "O", "O", "O", "O", "O", "O", "O", "O", "O", "O", "O", "O", "O", "O", "O", "O", "O", "O", "Al", "Al", "Al", "Al", "Al", "Al", "Al", "Al", "Al", "Ga", "Ga", "Ga", "Ga", "Ga", "Ga", "Ga", "Ga", "Ga", "Ga", "Ga", "Ga", "Ga", "Ga", "Ga"], "cell": [[14.598322, 0.0, 0.0], [0.0, 3.007, 0.0], [5.874794, 0.0, 27.788448]], "positions": [[3.340863, 0.0, 0.991831], [6.747688, 0.0, 5.634702], [10.150663, -0.0, 10.297971], [10.50745, 1.5035, 1.019686], [13.921645, 1.5035, 5.657478], [2.735636, 1.5035, 10.308426], [12.90811, -0.0, 1.053866], [1.728634, 0.0, 5.692191], [5.141729, 0.0, 10.345844], [5.653871, 1.5035, 0.967293], [9.061015, 1.5035, 5.612234], [12.472868, 1.5035, 10.260408], [8.173318, -0.0, 1.199801], [11.585209, 0.0, 5.845456], [14.997132, 0.0, 10.498601], [0.855948, 1.5035, 1.233557], [4.267866, 1.5035, 5.875997], [7.67366, 1.5035, 10.520552], [9.831685, -0.0, 3.45869], [13.241056, 0.0, 8.10506], [16.659147, 0.0, 12.756477], [2.552113, 1.5035, 3.427784], [5.960077, 1.5035, 8.074518], [9.31172, 1.5035, 12.749518], [5.092813, 0.0, 3.60966], [8.499308, 0.0, 8.258325], [11.876673, -0.0, 12.90809], [12.358746, 1.5035, 3.691521], [15.765249, 1.5035, 8.338282], [4.60385, 1.5035, 12.972256], [14.669926, 0.0, 3.668528], [3.480254, 0.0, 8.315814], [6.9392, 0.0, 12.973918], [7.4962, 1.5035, 3.646044], [10.904619, 1.5035, 8.293038], [14.303671, 1.5035, 12.944381], [5.01066, 0.0, 0.008639], [8.417592, 0.0, 4.650635], [11.826517, -0.0, 9.307242], [12.24374, 1.5035, 0.030906], [1.06382, 1.5035, 4.672768], [4.475761, 1.5035, 9.325513], [13.001434, 0.0, 4.653695], [16.408673, 0.0, 9.29988], [5.258385, 0.0, 13.929129], [5.755592, 1.5035, 4.631394], [9.164123, 1.5035, 9.277748], [12.554421, 1.5035, 13.923425], [14.572895, -0.0, 1.810199], [3.390023, 0.0, 6.456306], [6.80414, 0.0, 11.112996], [7.297485, 1.5035, 1.784655], [10.706545, 1.5035, 6.428083], [14.116343, 1.5035, 11.077511], [3.430002, 0.0, 2.851013], [6.83792, 0.0, 7.49421], [10.200618, -0.0, 12.165459], [10.712792, 1.5035, 2.881963], [14.119719, 1.5035, 7.522433], [2.942384, 1.5035, 12.173433], [13.554049, -0.0, 14.936765], [16.971462, 0.0, 19.556393], [5.794142, 0.0, 24.156313], [6.213363, 1.5035, 14.919297], [9.62338, 1.5035, 19.544207], [13.035688, 1.5035, 24.155953], [8.536951, 0.0, 14.908197], [11.942023, 0.0, 19.533403], [15.353667, -0.0, 24.142604], [15.891137, 1.5035, 14.899767], [4.709832, 1.5035, 19.518047], [8.12236, 1.5035, 24.132338], [3.839463, 0.0, 15.124515], [7.252284, 0.0, 19.741125], [10.664684, -0.0, 24.35096], [11.063951, 1.5035, 15.163423], [14.475653, 1.5035, 19.783393], [17.894449, 1.5035, 24.401741], [5.48011, 0.0, 17.371093], [8.894836, 0.0, 21.987343], [12.301009, -0.0, 26.598249], [12.7217, 1.5035, 17.383221], [16.137561, 1.5035, 21.998597], [19.611727, 1.5035, 26.587985], [15.288617, -0.0, 17.534001], [18.706284, 0.0, 22.148003], [7.555838, 0.0, 26.761306], [8.024176, 1.5035, 17.589006], [11.441793, 1.5035, 22.205174], [14.828758, 1.5035, 26.834989], [10.34389, -0.0, 17.595967], [13.759473, 0.0, 22.211428], [17.124525, -0.0, 26.816026], [17.721836, 1.5035, 17.564646], [6.539578, 1.5035, 22.180098], [9.964899, 1.5035, 26.791772], [15.231742, -0.0, 13.951197], [4.050397, 0.0, 18.572368], [7.466235, 0.0, 23.17813], [7.881017, 1.5035, 13.959402], [11.286701, 1.5035, 18.580553], [14.699026, 1.5035, 23.190684], [8.6746, -0.0, 18.553682], [12.091809, 0.0, 23.170182], [15.467809, -0.0, 27.804055], [15.968731, 1.5035, 18.543925], [19.384667, 1.5035, 23.16016], [8.221062, 1.5035, 27.777882], [10.174553, 0.0, 15.731995], [13.583465, 0.0, 20.349016], [16.993854, -0.0, 24.954801], [17.544574, 1.5035, 15.697507], [6.361654, 1.5035, 20.316455], [9.77611, 1.5035, 24.929996], [13.607629, -0.0, 16.801159], [17.024031, 0.0, 21.420551], [5.888411, 0.0, 26.012484], [6.364681, 1.5035, 16.790726], [9.782086, 1.5035, 21.413147], [13.185429, 1.5035, 26.024861]]}}, "run_times": ["r²SCAN relaxation of a strained layer in the DFT code, 2 runs (20 atoms): 19 to 38 s each on 16 vCPUs (AMD EPYC).", "r²SCAN bands and permittivity of a strained layer in the DFT code, 2 runs (20 atoms): 43 to 104 s each on 16 vCPUs (AMD EPYC, Intel Xeon).", "r²SCAN, HSE06, dielectric-dependent hybrid and spin–orbit levels of a strained layer in the DFT code, 2 runs (20 atoms): 35 to 51 s each on 16 vCPUs (AMD EPYC).", "r²SCAN relaxation of the superlattice (120 atoms): 55 s on 16 vCPUs (AMD EPYC)."]}